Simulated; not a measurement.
{"formula": "C10H8MnO6", "space_group": "C2/c", "property": "refractive index and optical absorption", "method": {"name": "r²SCAN+rVV10 by independent particles, moved to HSE06's gap, without excitons, local fields, phonons or spin–orbit coupling", "program": "dft", "known_error": "We have no test on magnets, and in our tests on 54 other crystals with direct gaps over 1.2 eV, it missed the refractive index measured below the gap by 3% on average."}, "notes": ["In a magnet one shift for all transitions is crude, and those within an ion's own shell, which colour many such crystals, are missing.", "The onsets share the error of HSE06's gap. In our tests on eight chalcogenides of divalent manganese, HSE06 missed the measured gap by 0.3 eV on average, and was about 1 eV too narrow in the one oxide.", "Coordinates of k are in the reciprocal axes of the conventional cell.", "The remaining notes are on the crystal's structure and ground state.", "Without a U, the gap in r²SCAN+rVV10 of a compound with moments on an open d shell can be several times too narrow.", "r²SCAN+rVV10 can choose the wrong magnetic order, or give one to a crystal that really has none."], "values": {"refractive_index_at_long_wavelengths": 1.74, "electronic_permittivity": 3.01, "refractive_index_at_589_nm": 1.79, "refractive_index_at_589_nm_by_polarisation": {"along b": 1.62, "at 17° from c": 1.78, "at 25° from a": 1.97}, "birefringence_at_long_wavelengths": 0.291, "birefringence_at_589_nm": 0.346, "abbe_number": 14, "onset_of_direct_absorption_at_1_per_μm_eV": 3.36, "onset_above_band_gap_eV": 0.02, "onset_of_direct_absorption_at_10_per_μm_eV": 3.38, "direct_absorption_at_589_nm_per_μm": 0, "efficiency_of_an_ideal_solar_cell_0.5_μm_thick_by_direct_absorption_percent": 1.8}, "structure": {"cell": {"a": 16.601, "b": 8.506, "c": 7.215, "beta": 98.23}, "sites": [["Mn", "4e", 0, 0.0892, 0.25], ["H", "8f", 0.0469, 0.3945, 0.0245], ["H", "8f", 0.1336, 0.5066, 0.1258], ["H", "8f", 0.1465, 0.3256, 0.006], ["H", "8f", 0.2453, 0.1019, 0.7907], ["C", "8f", 0.1011, 0.1282, 0.6085], ["C", "8f", 0.1092, 0.3889, 0.0947], ["C", "8f", 0.1759, 0.1952, 0.5478], ["C", "8f", 0.1767, 0.2787, 0.3794], ["C", "8f", 0.2492, 0.168, 0.6644], ["O", "8f", 0.0313, 0.1619, 0.5206], ["O", "8f", 0.1051, 0.3041, 0.2648], ["O", "8f", 0.1093, 0.0363, 0.747]], "relaxed_in": "r²SCAN+rVV10", "starting_structure": "a measured one from the Crystallography Open Database"}, "ground_state": {"method": "r²SCAN+rVV10", "program": "dft", "energy_above_hull_meV_per_atom": 239, "magnetic_order": "antiferromagnetic"}, "notes_on_the_results": {"notes": ["Every transition is moved up by 1.46 eV, which makes the least direct gap 3.36 eV, as in HSE06. That is also its band gap, to within 0.02 eV.", "The transition across r²SCAN+rVV10's least direct gap, at the zone-boundary point k = (1, 0, −0.5), is weak: its Kane energy 2|p|²/m is 0.30 eV, as a mean over polarisations. The first transition at that point whose mean Kane energy is 1 eV or more lies 1.92 eV higher. But absorption is strong just above that gap, so the transition across the least direct gap doesn't describe the edge.", "The polarisations' onsets lie close together: their spread, from where one reaches 1 per μm to where all do, is 0.02 eV.", "Up to 10 eV, the mean ε₂, smoothed, has 7 peaks, of which the lowest in energy and the most prominent are 2.0 at 3.5 eV, 3.0 at 4.4 eV, 2.4 at 5.6 eV and 3.3 at 6.3 eV."]}, "run_times": {"this_property": ["HSE06 single point with band energies (50 atoms, 18 k-points, bands at 6 k-points, spin-polarised): 2.5 min on 16 vCPUs (AMD EPYC).", "r²SCAN+rVV10 single point with independent-particle optics, 2 runs (50 atoms, 80 k-points, spin-polarised): 2.3 min (1 k-point for the optics, 75 empty bands) and 24 min (132 empty bands) on 16 vCPUs (AMD EPYC).", "Together these used 7.6 vCPU-hours."]}}